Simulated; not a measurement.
{"formula": "MgHgTe2", "space_group": "I-42d", "property": "electronic permittivity and Born charges", "method": {"name": "HSE06 perturbation theory, with the ions held, on the structure from r²SCAN+rVV10", "program": "dft", "known_error": "In our tests of HSE06 on 19 crystals without moments, the electronic permittivity was typically 2% from the measured one, and at worst 35% too low."}, "notes": ["Those differ slightly, which adds to the error of any difference between the runs, and can by itself fail a check.", "The indices and the reflectance, at normal incidence, hold well below the gap and above the vibrations, and the polarisability is by Clausius and Mossotti's relation. A single permittivity is a mean over directions, and the single index and the reflectance follow from the mean electronic permittivity. The principal indices are listed lowest first, and the birefringence is their spread.", "Tensors have x along a and y in the plane of a and b, and a Born tensor is that of the atom at its site's listed position, with a row for each direction of the field.", "The structure's stability wasn't tested in HSE06.", "The values leave out spin–orbit coupling.", "The remaining notes are on the crystal's structure and ground state.", "The gap in r²SCAN+rVV10 is typically 20 to 30% too narrow, by our tests.", "With spin–orbit coupling a gap in r²SCAN+rVV10 is usually too narrow, so it needn't be nearer the real one than the gap without."], "caution": "Some of these results are doubtful; see the notes after them.", "structure": {"cell": {"a": 6.464, "c": 13.029}, "sites": [["Mg", "4a", 0, 0, 0], ["Hg", "4b", 0, 0, 0.5], ["Te", "8d", 0.2431, 0.25, 0.125]], "relaxed_in": "r²SCAN+rVV10", "starting_structure": "a calculated one from the Alexandria database"}, "values": {"electronic_permittivity": 7.2, "refractive_index": 2.68, "principal_refractive_indices": [2.676, 2.676, 2.698], "birefringence": 0.022, "reflectance_below_the_gap": 0.209, "electronic_polarisability_Å3_per_formula_unit": 21.9, "electronic_permittivity_tensor": [[7.16, 0, 0], [0, 7.16, 0], [0, 0, 7.28]], "born_charges_e": [{"site": "Mg", "mean": 1.95, "tensor": [[2.01, 0.34, 0], [-0.34, 2.01, 0], [0, 0, 1.82]]}, {"site": "Hg", "mean": 2.63, "tensor": [[2.57, -0.31, 0], [0.31, 2.57, 0], [0, 0, 2.76]]}, {"site": "Te", "mean": -2.29, "tensor": [[-2.33, 0, 0], [0, -2.25, 0.09], [0, 0.03, -2.29]]}]}, "ground_state": {"method": "r²SCAN+rVV10", "program": "dft", "energy_above_hull_meV_per_atom": 15, "magnetic_order": "none"}, "notes_on_the_results": {"notes": ["The field's first k-mesh was too coarse, so HSE06's response is from a finer one.", "Where the gap without exact exchange is narrow or closed, as it is here, HSE06's electronic permittivity can be far off."]}, "run_times": {"this_property": ["HSE06 single point (8 atoms, 32 k-points): 17 s on 16 vCPUs (AMD EPYC).", "HSE06 DFPT permittivity and Born charges with their ground state (8 atoms, 32 k-points): 9.2 min on 32 vCPUs (AMD EPYC).", "r²SCAN DFPT permittivity and Born charges with their ground state (8 atoms, 32 k-points): 2.3 min on 4 vCPUs (AMD EPYC).", "r²SCAN DFPT permittivity and Born charges with their ground state (8 atoms, 75 k-points, further k-points of its own for the field's response): 27 s on 16 vCPUs (AMD EPYC).", "HSE06 DFPT permittivity and Born charges with their ground state (8 atoms, 147 k-points, further k-points of its own for the field's response): 2.7 min on 32 vCPUs (AMD EPYC).", "Together these used 6.7 vCPU-hours."]}}